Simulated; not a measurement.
{"formula": "SnCl2", "space_group": "Pnma", "property": "electric field gradients and quadrupole couplings", "method": {"name": "r²SCAN+rVV10", "program": "dft", "known_error": "In our tests on 74 crystals, 83 quadrupole couplings of various elements lay typically 10% from the measured ones, and within 25% four times in five, though small ones can be far off."}, "notes": ["The gradients are for atoms at rest. Vzz is the tensor's principal value of largest size. A coupling is the size of eQVzz/h, for the isotope's tabulated quadrupole moment Q (Stone, IAEA, INDC(NDS)-0833, 2021). A site's number counts its element's sites in the structure's order.", "Spin–orbit coupling is left out, which can move the gradients at and beside Sn. In our tests it moved some heavy elements' by next to nothing, and Bi's in Bi₂Se₃ by over half.", "The remaining notes are on the crystal's structure and ground state.", "The gap of a halide in r²SCAN+rVV10 is typically 25 to 35% too narrow, by our tests."], "values": {"sites": {"Sn": {"Vzz_1e21_V_per_m2": -8.09, "asymmetry": 0.67}, "Cl1": {"Vzz_1e21_V_per_m2": 6.25, "asymmetry": 0.06, "Vzz_axis": "towards a neighbouring Sn", "isotope": "35Cl", "quadrupole_coupling_size_MHz": 12.3, "highest_NQR_line_MHz": 6.18}, "Cl2": {"Vzz_1e21_V_per_m2": -7.3, "asymmetry": 0.53, "Vzz_axis": "at 89° to its shortest bond (to Sn)", "isotope": "35Cl", "quadrupole_coupling_size_MHz": 14.4, "highest_NQR_line_MHz": 7.54}}}, "structure": {"cell": {"a": 7.827, "b": 4.316, "c": 9.304}, "sites": [["Sn", "4c", 0.2306, 0.25, 0.0708], ["Cl", "4c", 0.0226, 0.25, 0.8479], ["Cl", "4c", 0.1431, 0.25, 0.4222]], "relaxed_in": "r²SCAN+rVV10", "starting_structure": "a calculated one from the Materials Project"}, "ground_state": {"method": "r²SCAN+rVV10", "program": "dft", "energy_above_hull_meV_per_atom": 0, "magnetic_order": "none"}, "notes_on_the_results": {"notes": ["By Löwdin's projections, Cl1's p orbital along the axis of Vzz holds 1.72 electrons, and the two across it 1.86 each on average; Cl2's p orbital along the axis of Vzz holds 1.90 electrons, and the two across it 1.76 each on average. These counts move charge from anions to cations, so they compare only between sites with like neighbours, and to about 0.03 electron. In our tests an imbalance of under 0.2 electron followed the gradient poorly.", "The remaining notes are on the crystal's structure and ground state.", "The crystal's relaxation began in space group P2_1/c with 24 atoms in the primitive cell, and ended within 0.03 Å of the higher symmetry of space group Pnma."]}, "run_times": {"this_property": ["r²SCAN+rVV10 single point with electric field gradients (12 atoms, 126 k-points): 18 s on 4 vCPUs (AMD EPYC).", "r²SCAN+rVV10 single point (12 atoms, 126 k-points): 23 s on 4 vCPUs (AMD EPYC).", "Together these used 2.7 vCPU-minutes."]}}